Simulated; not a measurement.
{"material": "amorphous SiO₂/largely crystalline HfO₂ with an oxide layer of 75% Sr and 25% Lu", "family": "dipole layers between amorphous silica and largely crystalline hafnia", "design": {"dopant": "Sr", "codopant": "Lu", "share": 25}, "added_cations_1e14_per_cm2": {"Lu": 1.81, "Sr": 5.44}, "method": "Learned potentials made this structure. NEP89 quenched the two films, and PET-MAD relaxed them, and then, with every mass set to 25 u, melted the middle of the stack at 5000 K, held it at 3200 K for 4.5 ps, cooled it to 1400 K in 9 ps and then to 100 K, and relaxed it. r²SCAN at 500 eV (PAW, Γ point, dipole correction) then relaxed it for up to 12 steps, towards 0.12 eV/Å. Atoms tagged 0 stayed where the potentials put them, and those tagged 2 moved as one body. The undoped stacks' and crystalline oxides' values were calculated beforehand in the DFT code, with the same PAW files. A threshold shift is the vacuum step of a blank, which is the same stack with a layer of HfO₂, less this stack's.", "check_against_measurements": "This method missed its check: for six elements, differences between mean shifts were 0.32 V off, where 0.25 was allowed and predicting no change gives 0.44. That supports a large change's direction, and not its size. The other quantities are unchecked. No measured shift was compared for Lu. Measured with Sr alone, in other stacks: the most negative of five caps of unknown dose (Kirsch et al., Applied Physics Letters, 2008), whose shifts were 0.25 to 0.6 V in size (Sivasubramani et al., VLSI Symposium 2007).", "limits": "There is no silicon channel, gate metal or fixed charge, and the layer was put at the interface by hand. The potentials have no explicit long-range electrostatics. PET-MAD's energies favour large dipoles more than r²SCAN's do, so it probably exaggerates differences between layers. The slab's free faces can set its gap. The melt's height is fixed by an assumed volume for each oxide, which the added thickness mostly repeats.", "note": "This is one small glass. Its step scatters from glass to glass by 0.6 to 1.2 V, depending on the layer, so only the mean of many is a prediction. A state's shares are as the DFT code divides it among the atoms, and another division would give other shares.", "zero_of_the_shifts": "The blank only adds HfO₂ to HfO₂, which should shift nothing, yet its vacuum step lies 0.26 ± 0.05 V from that of the stack with no layer, for an unknown cause. So the zero of these shifts is unsure by about that much, and those from the blank were mostly more negative than the measured ones.", "threshold_shift_of_all_cells_V": {"mean": -1.041, "standard_error": 0.085, "cells": 128, "mean_from_the_stack_with_no_layer": -0.776}, "r2SCAN": {"vacuum_step_hafnia_less_silica_eV": -0.827, "slab_gap_eV": 3.739, "highest_filled_state_shares": {"O": 0.95, "Si": 0.02, "Hf": 0.01, "Sr": 0.02, "Lu": 0.01}, "lowest_empty_state_shares": {"O": 0.41, "Si": 0.0, "Hf": 0.59, "Sr": 0.0, "Lu": 0.0}, "threshold_shift_V": -1.101, "largest_force_left_eV_per_angstrom": 0.105, "dopants": {"Lu": {"effective_coordination_number": 5.54, "oxygen_bond_angstrom": 2.218, "share_of_its_oxygens_on_Si": 0.36, "share_of_its_oxygens_on_Hf": 0.73}, "Sr": {"effective_coordination_number": 4.87, "oxygen_bond_angstrom": 2.515, "share_of_its_oxygens_on_Si": 0.76, "share_of_its_oxygens_on_Hf": 0.43}}, "Si_O_Si_bridges": 40, "oxygens_on_one_Si": 16, "O_O_bonds": 0}, "structure_from_the_learned_potentials": {"cell_angstrom": [10.5, 10.5, 29.0], "elements": "O O O O Si O O Si Si Si O O Si O O O O Si Si O O O O O Si Si O Si O O O O O Si Si Si O Si Si Si Si O O O O O O Si O O O O O O O O O O Si Si Si O O Si O O Si O O O Si O O O O O Hf O O Hf O O O O Hf O O O O O O O Hf O Hf O Hf O O Hf O O Hf Hf Hf Hf O Hf Hf O O Hf O O Hf O O O O O O Hf Hf O Hf O O O O O Hf Hf Hf O O Hf O Hf O O Hf O O O Sr Sr Lu Sr O O Sr O O O Sr O Sr O Lu O O", "tags": "10110100000110001001000101100101011111111000110110010101111011101001000121111222212212211111221112221112111221121212212121112112121222221221122211111111111111111", "positions_angstrom": [[2.716, 6.908, 10.125], [8.428, 9.501, 7.414], [1.296, 2.492, 9.541], [8.17, 3.181, 15.573], [6.46, 1.243, 5.937], [7.169, 6.232, 11.306], [7.334, 5.438, 5.654], [0.918, 10.482, 6.452], [5.293, 10.36, 8.182], [8.407, 6.592, 6.113], [3.147, 2.494, 6.02], [10.28, 7.13, 13.096], [6.678, 7.727, 10.986], [2.041, 4.934, 5.991], [6.105, 4.55, 7.904], [6.341, 0.931, 7.53], [5.262, 0.112, 9.785], [0.314, 2.493, 8.264], [7.405, 8.448, 8.109], [1.487, 10.407, 10.139], [0.814, 1.424, 7.174], [8.409, 8.034, 5.282], [5.873, 8.886, 7.721], [4.658, 5.163, 10.149], [0.693, 5.272, 6.858], [7.054, 8.195, 13.85], [5.719, 8.596, 14.677], [3.574, 0.929, 6.066], [9.287, 2.164, 8.658], [5.315, 2.727, 9.616], [3.861, 0.274, 7.541], [5.911, 1.264, 15.623], [2.281, 0.068, 5.554], [0.463, 9.497, 9.216], [4.029, 6.431, 10.97], [0.071, 5.632, 12.548], [9.062, 4.902, 12.571], [1.173, 6.588, 9.717], [8.991, 1.194, 9.944], [8.502, 2.178, 16.736], [1.182, 1.434, 10.78], [7.872, 6.982, 7.605], [10.147, 10.115, 5.503], [5.003, 0.852, 5.268], [7.032, 8.681, 12.271], [0.37, 8.017, 9.819], [0.218, 3.897, 7.523], [5.849, 1.508, 10.553], [2.211, 1.654, 11.927], [9.927, 5.966, 6.087], [1.153, 6.205, 8.086], [5.051, 7.739, 10.806], [7.592, 0.254, 5.277], [3.844, 6.06, 12.497], [3.555, 4.084, 8.031], [7.487, 1.33, 10.452], [6.475, 4.286, 13.052], [5.226, 1.518, 11.996], [1.92, 9.298, 14.841], [6.264, 4.364, 6.272], [7.539, 5.42, 12.698], [9.515, 10.19, 9.546], [0.537, 5.648, 10.882], [4.898, 4.13, 8.945], [8.404, 0.606, 16.461], [6.743, 2.852, 5.823], [3.355, 4.049, 6.406], [1.1, 4.761, 13.444], [0.94, 9.397, 7.656], [4.732, 4.597, 5.717], [8.635, 9.6, 5.805], [7.43, 8.388, 9.724], [4.587, 9.535, 21.917], [9.976, 9.534, 18.742], [4.876, 10.018, 17.268], [0.792, 7.075, 19.428], [9.825, 2.561, 19.392], [7.356, 0.789, 23.677], [2.058, 9.533, 21.711], [0.816, 2.535, 23.299], [7.356, 7.791, 23.688], [8.166, 9.065, 14.624], [7.356, 4.284, 23.683], [4.913, 4.289, 23.725], [3.962, 1.329, 16.347], [4.913, 7.783, 23.728], [4.592, 2.537, 21.912], [8.901, 4.275, 20.106], [6.022, 4.287, 19.622], [3.327, 4.226, 20.094], [4.688, 2.466, 18.244], [3.868, 2.925, 15.12], [6.061, 2.536, 23.306], [9.835, 9.535, 21.92], [4.758, 4.498, 17.888], [5.537, 4.902, 16.17], [6.508, 2.318, 19.664], [4.914, 0.788, 23.728], [7.307, 6.044, 21.728], [6.06, 9.535, 23.309], [8.52, 0.983, 20.107], [8.553, 7.663, 20.134], [6.721, 9.952, 16.102], [0.811, 6.036, 23.302], [2.46, 2.418, 19.383], [4.43, 9.624, 19.168], [6.085, 0.37, 19.529], [3.473, 7.786, 22.197], [6.056, 6.036, 23.309], [2.83, 5.09, 17.582], [1.892, 9.356, 13.225], [8.72, 7.787, 22.21], [0.876, 3.858, 19.241], [7.306, 9.537, 21.724], [9.546, 5.932, 19.008], [4.59, 6.038, 21.909], [10.168, 4.289, 23.73], [7.801, 2.599, 18.191], [2.109, 7.789, 23.675], [0.798, 1.193, 19.596], [9.836, 6.039, 21.916], [2.599, 6.014, 19.407], [7.823, 9.5, 19.437], [3.488, 0.746, 20.107], [3.476, 4.287, 22.194], [10.179, 5.669, 17.223], [5.959, 8.352, 19.726], [2.063, 2.538, 21.711], [2.234, 9.629, 18.307], [2.11, 4.283, 23.668], [6.463, 6.388, 19.769], [3.478, 0.786, 22.194], [8.724, 4.288, 22.209], [10.169, 0.787, 23.728], [9.839, 2.539, 21.916], [0.815, 9.533, 23.301], [2.239, 1.906, 17.406], [8.726, 0.787, 22.206], [2.109, 0.784, 23.665], [7.678, 6.085, 18.331], [1.14, 9.066, 19.775], [2.06, 6.042, 21.715], [10.167, 7.784, 23.732], [7.312, 2.542, 21.722], [10.046, 9.468, 12.819], [1.114, 4.007, 16.214], [0.598, 0.272, 17.286], [4.144, 6.668, 14.924], [7.373, 6.6, 13.885], [3.165, 7.967, 20.084], [9.974, 7.395, 15.585], [7.449, 8.964, 17.607], [0.414, 9.745, 15.397], [10.064, 1.461, 11.187], [3.688, 10.104, 11.928], [2.166, 7.821, 15.432], [3.286, 3.593, 12.774], [4.621, 6.294, 18.851], [6.171, 3.329, 14.895], [2.907, 0.005, 15.351], [10.066, 2.294, 17.311]]}, "structure_after_r2SCAN": {"cell_angstrom": [10.5, 10.5, 29.0], "elements": "O O O O Si O O Si Si Si O O Si O O O O Si Si O O O O O Si Si O Si O O O O O Si Si Si O Si Si Si Si O O O O O O Si O O O O O O O O O O Si Si Si O O Si O O Si O O O Si O O O O O Hf O O Hf O O O O Hf O O O O O O O Hf O Hf O Hf O O Hf O O Hf Hf Hf Hf O Hf Hf O O Hf O O Hf O O O O O O Hf Hf O Hf O O O O O Hf Hf Hf O O Hf O Hf O O Hf O O O Sr Sr Lu Sr O O Sr O O O Sr O Sr O Lu O O", "tags": "10110100000110001001000101100101011111111000110110010101111011101001000121111222212212211111221112221112111221121212212121112112121222221221122211111111111111111", "positions_angstrom": [[2.779, 6.983, 10.037], [8.428, 9.501, 7.414], [1.313, 2.484, 9.532], [8.236, 2.702, 14.938], [6.46, 1.243, 5.937], [7.314, 6.078, 10.935], [7.334, 5.438, 5.654], [0.918, 10.482, 6.452], [5.293, 10.36, 8.182], [8.407, 6.592, 6.113], [3.147, 2.494, 6.02], [10.29, 6.823, 12.96], [6.776, 7.584, 10.836], [2.041, 4.934, 5.991], [6.105, 4.55, 7.904], [6.341, 0.931, 7.53], [5.286, 0.138, 9.79], [0.314, 2.493, 8.264], [7.405, 8.448, 8.109], [1.506, 10.396, 10.071], [0.814, 1.424, 7.174], [8.409, 8.034, 5.282], [5.873, 8.886, 7.721], [4.6, 5.126, 10.155], [0.693, 5.272, 6.858], [7.222, 7.78, 13.635], [5.874, 8.197, 14.418], [3.574, 0.929, 6.066], [9.287, 2.164, 8.658], [5.296, 2.726, 9.634], [3.861, 0.274, 7.541], [6.036, 0.853, 15.107], [2.281, 0.068, 5.554], [0.473, 9.482, 9.207], [4.045, 6.465, 10.92], [0.144, 5.381, 12.342], [9.176, 4.616, 12.151], [1.242, 6.603, 9.676], [9.034, 1.185, 9.948], [8.617, 1.846, 16.2], [1.228, 1.39, 10.752], [7.872, 6.982, 7.605], [10.147, 10.115, 5.503], [5.003, 0.852, 5.268], [7.223, 8.438, 12.135], [0.378, 8.001, 9.833], [0.218, 3.897, 7.523], [5.908, 1.523, 10.547], [2.293, 1.57, 11.875], [9.927, 5.966, 6.087], [1.153, 6.205, 8.086], [5.156, 7.67, 10.706], [7.592, 0.254, 5.277], [3.864, 6.08, 12.438], [3.555, 4.084, 8.031], [7.525, 1.323, 10.428], [6.576, 3.992, 12.436], [5.383, 1.543, 12.041], [2.031, 8.964, 14.324], [6.264, 4.364, 6.272], [7.654, 5.138, 12.262], [9.526, 10.169, 9.547], [0.694, 5.533, 10.74], [4.898, 4.13, 8.945], [8.565, 0.242, 16.096], [6.743, 2.852, 5.823], [3.355, 4.049, 6.406], [1.172, 4.478, 13.196], [0.94, 9.397, 7.656], [4.732, 4.597, 5.717], [8.635, 9.6, 5.805], [7.504, 8.43, 9.69], [4.796, 9.184, 21.33], [10.158, 9.136, 18.166], [5.001, 9.631, 16.766], [1.015, 6.717, 18.827], [10.006, 2.229, 18.835], [7.565, 0.437, 23.09], [2.267, 9.182, 21.124], [1.025, 2.184, 22.712], [7.565, 7.44, 23.101], [8.341, 8.64, 14.396], [7.564, 3.933, 23.096], [5.122, 3.938, 23.138], [4.093, 0.941, 15.799], [5.121, 7.432, 23.141], [4.8, 2.186, 21.325], [9.07, 3.912, 19.546], [6.19, 3.933, 19.04], [3.53, 3.887, 19.493], [4.809, 2.075, 17.711], [3.977, 2.533, 14.619], [6.27, 2.185, 22.719], [10.043, 9.183, 21.333], [4.953, 4.086, 17.291], [5.726, 4.412, 15.574], [6.667, 1.962, 19.116], [5.123, 0.436, 23.141], [7.516, 5.693, 21.141], [6.268, 9.184, 22.722], [8.724, 0.643, 19.52], [8.783, 7.31, 19.568], [6.873, 9.596, 15.711], [1.02, 5.685, 22.715], [2.644, 2.06, 18.804], [4.628, 9.253, 18.662], [6.286, 0.008, 18.955], [3.682, 7.434, 21.61], [6.264, 5.685, 22.722], [3.032, 4.756, 16.948], [1.926, 8.912, 12.716], [8.929, 7.436, 21.623], [1.072, 3.491, 18.708], [7.514, 9.186, 21.137], [9.751, 5.568, 18.498], [4.799, 5.686, 21.322], [10.377, 3.938, 23.143], [7.915, 2.303, 17.629], [2.318, 7.438, 23.088], [0.964, 0.843, 19.03], [10.045, 5.688, 21.329], [2.819, 5.664, 18.787], [8.035, 9.143, 18.909], [3.671, 0.393, 19.541], [3.685, 3.936, 21.607], [10.392, 5.259, 16.741], [6.143, 7.974, 19.227], [2.272, 2.187, 21.124], [2.383, 9.308, 17.734], [2.318, 3.931, 23.081], [6.643, 6.02, 19.174], [3.687, 0.435, 21.607], [8.933, 3.936, 21.622], [10.378, 0.436, 23.141], [10.047, 2.188, 21.329], [1.023, 9.182, 22.714], [2.367, 1.516, 16.831], [8.935, 0.436, 21.619], [2.318, 0.432, 23.078], [7.9, 5.733, 17.773], [1.336, 8.715, 19.195], [2.269, 5.691, 21.128], [10.376, 7.433, 23.145], [7.52, 2.19, 21.135], [10.067, 9.121, 12.452], [1.266, 3.649, 15.608], [0.672, -0.006, 16.781], [4.244, 6.417, 14.858], [7.46, 6.194, 13.535], [3.373, 7.609, 19.496], [10.161, 7.2, 15.394], [7.6, 8.522, 17.144], [0.591, 9.57, 14.868], [10.117, 1.434, 11.172], [3.827, 10.095, 12.056], [2.21, 7.564, 15.085], [3.416, 3.582, 12.403], [4.833, 5.948, 18.169], [6.242, 2.829, 14.177], [3.205, -0.406, 14.611], [10.189, 2.024, 16.744]]}, "run_times": ["melt and quench of 2 cells with the learned potential PET-MAD, 64 runs (161 atoms): 2,335 to 5,266 s each on 4 vCPUs (AMD EPYC, Intel Xeon).", "r²SCAN relaxation, 128 runs (161 atoms): 110 to 1,275 s each on 16 vCPUs (AMD EPYC, Intel Xeon).", "HSE06 single point, 4 runs (161 atoms): 382 to 676 s each on 16 vCPUs (AMD EPYC)."]}